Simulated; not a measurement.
{"formula": "CrNiP", "space_group": "Pnma", "property": "Bader charges", "method": {"name": "r²SCAN, with Bader's analysis of the density", "program": "our DFT code", "known_error": "In our tests on over 100 crystals, our DFT code's and VASP's mean charges of an element differed by 0.01 e in the median, and by about 0.3 e at most, in perchlorates, where our DFT code's match a calculation with all the electrons."}, "notes": ["A Bader charge is not an oxidation state: in a salt it's usually smaller, and in an alloy it also counts how the atoms share the space.", "Our own script averages the atoms' charges, and gives any maximum of the density on a bond between two like atoms of a non-metal or metalloid to those atoms.", "Electrons between the atoms, as in an electride, count as an atom's unless the density has a maximum there.", "The remaining notes are on the crystal's structure and ground state.", "r²SCAN can give a metal moments that are too large, or that the real one lacks, and can choose the wrong order.", "r²SCAN's large moments on Cr made several metals' volumes over 5% too large in our tests."], "values": {"mean_charges_e": {"Cr": 1.0, "Ni": -0.04, "P": -0.96}, "mean_basin_volumes_Å3": {"Cr": 9.9, "Ni": 10.6, "P": 15.0}}, "structure": {"cell": {"a": 5.942, "b": 3.518, "c": 6.795}, "sites": [["Cr", "4c", 0.0319, 0.25, 0.1711], ["Ni", "4c", 0.138, 0.25, 0.5629], ["P", "4c", 0.2581, 0.25, 0.873]], "relaxed_in": "r²SCAN", "starting_structure": "a calculated one from the Materials Project"}, "ground_state": {"method": "r²SCAN", "program": "our DFT code", "energy_above_hull_meV_per_atom": 0, "magnetic_order": "ferromagnetic"}, "run_times": {"this_property": ["Our DFT code, r²SCAN single point with Bader charges (12 atoms, 600 k-points, spin-polarised): 51 s on 16 vCPUs (AMD EPYC)."]}}